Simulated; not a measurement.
{"formula": "Mg2VAu8", "space_group": "C2/m", "property": "altermagnetism and spin splitting", "method": {"name": "r²SCAN", "program": "dft", "known_error": "Its classing of a given order agreed with a second analysis for all 137 antiferromagnets in our tests, so it is as sure as the calculated order and structure."}, "notes": ["The values leave out spin–orbit coupling.", "The remaining notes are on the crystal's structure and ground state.", "r²SCAN can give a metal moments that are too large, or that the real one lacks, and can choose the wrong order."], "values": {"is_altermagnet": false, "largest_spin_moment_within_a_sphere_μB": 2.39}, "structure": {"cell": {"a": 14.654, "b": 4.11, "c": 6.552, "beta": 106.55}, "sites": [["Mg", "4i", 0.2784, 0, 0.3461], ["V", "2a", 0, 0, 0], ["Au", "4i", 0.0988, 0, 0.4482], ["Au", "4i", 0.177, 0, 0.9065], ["Au", "4i", 0.3582, 0, 0.8094], ["Au", "4i", 0.4592, 0, 0.2678]], "relaxed_in": "r²SCAN", "starting_structure": "a calculated one from the Alexandria database"}, "ground_state": {"method": "r²SCAN", "program": "dft", "energy_above_hull_meV_per_atom": 48, "magnetic_order": "antiferromagnetic"}, "notes_on_the_results": {"notes": ["In the calculated order, spins are parallel out to 4.11 Å, and opposed in all of the V–V pairs at 6.55 Å and in all at 7.61 Å. The real crystal's pattern can be another.", "It isn't an altermagnet, since a translation takes one spin's atoms to the other's, which makes the two spins' bands the same at every k-point. None of the orders that were searched is one."]}}